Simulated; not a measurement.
{"formula": "Hf3NbFe2", "space_group": "P4/mmm", "property": "orbital make-up of the electronic states", "method": {"name": "r²SCAN, with Löwdin's projections of the states", "program": "our DFT code", "known_error": "In our tests on 61 crystals, our DFT code and VASP agreed within 0.05 eV on a centre and 1 point on a share nine times in ten, but another choice of orbitals often changes a share by 10 to 60% of itself, and typically moves a centre by 0.1 eV, or by 0.3 for an early metal's d and 0.7 for a metal's p."}, "notes": ["Our DFT code projects the states on free atoms' orbitals, made orthogonal by Löwdin's method, and our own script averages over energy, so counts and shares are approximate.", "A shell's centre is the mean energy of the middle 80% of its filled states, over all its element's atoms, and its marks are the means around their 10% and 90% points. Its count includes its share of the bonds, so a formally empty shell has one too.", "Energies are from the Fermi level, and states are counted down to −12 eV, or −17 for Hf 5d and Nb 4d. A shell may have gaps between its marks, so its centre is a mean and needn't be a level. Weight in a distant band can pull a mark far out, and the centre too.", "Densities of states are of both spins, and are converged to about 5%, except beside narrow peaks and in dips. Those at the Fermi level are averaged over about 0.1 eV, so beside a steep edge they take in its tail.", "The rest of the states lies in shells that aren't named, such as most elements' outer s, or in no orbital, as between the atoms. Most metals' empty p shells aren't projected on, so their neighbours' counts and shares take in part of that weight.", "These states are calculated without spin–orbit coupling, which would split Hf 5d.", "The remaining notes are on the crystal's structure and ground state.", "r²SCAN puts the magnetic metals Cr, Fe and Co too low in energy beside many of their compounds, so one that has been made can seem unstable, most of all where that element is among its competing phases.", "r²SCAN can give a metal moments that are too large, or that the real one lacks, and can choose the wrong order."], "structure": {"cell": {"a": 3.165, "c": 10.225}, "sites": [["Hf", "1a", 0, 0, 0], ["Hf", "2g", 0, 0, 0.302], ["Nb", "1d", 0.5, 0.5, 0.5], ["Fe", "2h", 0.5, 0.5, 0.1538]], "relaxed_in": "r²SCAN", "starting_structure": "a calculated one from the Alexandria database"}, "values": {"filled_shells": {"Hf 5d": {"electrons_per_atom": 3.1, "centre_eV": -2.1, "lower_mark_eV": -3.8, "upper_mark_eV": -0.6}, "Nb 4d": {"electrons_per_atom": 4.4, "centre_eV": -1.61, "lower_mark_eV": -3.3, "upper_mark_eV": -0.4}, "Fe 3d": {"electrons_per_atom": 6.9, "centre_eV": -1.58, "lower_mark_eV": -3.1, "upper_mark_eV": -0.6}}, "states_at_the_fermi_level_per_eV_per_atom": 0.58, "mean_states_per_eV_per_atom_in_ranges_from_the_fermi_level": {"−1.5 to 0 eV": 1.53, "−0.3 to 0 eV": 0.71, "0 to 0.3 eV": 0.59, "0 to 1.5 eV": 0.78}, "shares_at_the_fermi_level_percent": {"Hf 5d": 37, "Nb 4d": 25, "Fe 3d": 23, "the rest": 15}, "states_at_the_fermi_level_per_eV_per_atom_of_its_element": {"Hf 5d": 0.43, "Nb 4d": 0.86, "Fe 3d": 0.4}}, "ground_state": {"method": "r²SCAN", "program": "our DFT code", "energy_above_hull_meV_per_atom": 85, "magnetic_order": "antiferromagnetic"}, "notes_on_the_results": {"notes": ["Within 1.5 eV of the Fermi level the density of states, per eV and atom and averaged over about 0.1 eV, is highest (2.27) at −1.25 eV. It stays above half of that from −2.08 to −0.38 eV, which reaches beyond those 1.5 eV. Within 1.5 eV of the Fermi level it is lowest (0.58) at the Fermi level."]}, "run_times": {"this_property": ["Our DFT code, r²SCAN single point with density of states (12 atoms, 363 k-points, 1,764-point k-mesh for the density of states, spin-polarised): 85 s on 16 vCPUs (Intel Xeon)."]}}